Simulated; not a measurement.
{"formula": "TaSe2", "space_group": "P6_3mc", "property": "magnetic moments under pressure", "method": {"name": "r²SCAN+rVV10, from cells of slightly less and more volume with the shape and atoms relaxed, at 0 K", "program": "dft", "known_error": "In our tests of r²SCAN on three strongly magnetic metals, the net moment's fall with pressure was within 12% of the measured one in two of them, but three times too small in YFe₂, and in 29 crystals whose d ln m/d ln V was 1 or more, another meta-GGA found no magnetic order in half, and typically differed by a factor of two in the rest."}, "notes": ["Its molecules, chains or layers are only weakly bound to one another, so the modulus, and any slope per GPa, is rough.", "The values leave out spin–orbit coupling.", "The remaining notes are on the crystal's structure and ground state.", "The magnetic orders were compared without spin–orbit coupling, which is strong on Ta, and can change which is lowest."], "caution": "The crystal's structure or ground state is in some doubt; see the notes after the results.", "values": {"log_moment_slope_with_log_volume": 0.66, "hydrostatic_bulk_modulus_GPa": 35.5}, "measured": ["Measured on TaSe2 (phase not stated): bulk modulus 44 GPa."], "structure": {"cell": {"a": 3.455, "c": 25.884}, "sites": [["Ta", "2b", "1/3", "2/3", 0], ["Ta", "2b", "1/3", "2/3", 0.2492], ["Se", "2a", 0, 0, 0.0642], ["Se", "2a", 0, 0, 0.4356], ["Se", "2b", "1/3", "2/3", 0.685], ["Se", "2b", "1/3", "2/3", 0.8136]], "relaxed_in": "r²SCAN+rVV10", "starting_structure": "a calculated one from the Materials Project"}, "ground_state": {"method": "r²SCAN+rVV10", "program": "dft", "energy_above_hull_meV_per_atom": 0, "magnetic_order": "ferromagnetic", "kind_of_order_is_decided_in_this_method": false}, "notes_on_the_results": {"notes": ["With 2% less and more volume (steps of 0.02 in ln V), and the shape and atoms relaxed, in the same magnetic order, the pressure changes by +0.79 and −0.63 GPa, which is a bulk modulus of 35.5 GPa. Each 1% of volume changes a by 0.12% and c by 0.75%.", "The integral of the spin density's size, which is 0.28 μB per atom, changes by −1.23% when squeezed and by +1.40% when stretched, so d ln m/d ln V is 0.66. The net moment changes by −0.008 and +0.009 μB per formula unit.", "The remaining notes are on the crystal's structure and ground state.", "The magnetic order is undecided, since the lowest states are too close to rank with confidence. DFT often gives a metal weak moments that the real one lacks, so this one's may not be real.", "Spin–orbit coupling takes the ground state's density of states at the Fermi level from 0.45 to 0.61 per eV per atom. So large a change may come from a sharp peak, and is then unreliable.", "Spin–orbit coupling takes the ground state's largest spin moment from 0.41 to 0.27 μB."]}, "run_times": {"this_property": ["r²SCAN+rVV10 relaxation in a fixed cell, 5 runs (12 atoms, 392 k-points, spin-polarised): from 34 s to 62 s (both of those: 3 steps) on 16 vCPUs (AMD EPYC), summing to 4.0 min."]}}